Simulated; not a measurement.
{"formula": "K4Ce3VO8", "space_group": "R-3m", "property": "relaxed structure and formation energy", "method": {"name": "r²SCAN+U (U = 1 eV on Ce and 1 eV on V)", "program": "dft", "known_error": "On oxides and halides of Ce and uranium in our tests, it missed measured formation enthalpies by 0.04 eV per atom on average."}, "notes": ["A learned potential took the relaxation's first steps, and DFT finished it. No distortion of lower symmetry was looked for, except any that an order of spins or orbitals brings, so the crystal may be unstable against one.", "The hull is built from a list of measured and predicted phases of these elements, in the same method. Most of those were relaxed by a learned potential and then loosely by DFT, which in a few left the potential's cell as it was.", "The energies of the metals with a U, and of O₂, F₂ and Cl₂, each have a shift that is fitted to measured formation enthalpies.", "The states at the Fermi level are averaged over about 0.1 eV.", "A label such as K1 counts that element's sites, in the structure's order.", "The formation energy is relative to bcc K, Ce's fitted energy, V's fitted energy and O₂'s fitted energy.", "Our list of phases has no other structure of this formula, so none was compared.", "The electrons with a U may settle in several states, and this is the lowest that a search found in this cell. The moment on Ce is the spin alone, without the orbital moment, which opposes the spin and is usually larger.", "r²SCAN+U can choose the wrong magnetic order, or give one to a crystal that really has none."], "caution": "Some of these results are doubtful; see the notes after them.", "values": {"formation_energy_eV_per_atom": -2.721, "energy_above_hull_meV_per_atom": 86, "band_gap_eV": 0.0, "states_at_fermi_level_per_eV_per_atom": 0.67, "unenhanced_sommerfeld_coefficient_mJ_per_K2_per_mol_of_atoms": 1.59, "density_g_per_cm3": 4.73, "volume_Å3_per_atom": 16.59, "magnetic_order": "ferromagnetic", "kind_of_order_is_decided_in_this_method": false, "net_moment_μB_per_formula_unit": 5.0, "dimensions_of_bonding": 3, "is_polar": false, "nearest_neighbours_Å": {"V–O": 2.32, "Ce–O": 2.35, "K–O": 2.77}, "neighbours": {"K1": "6 O at 2.82 Å [KO₆ octahedron, angles 78 to 102°]", "K2": "6 O (2 at 2.77 and 4 at 2.80 Å) [KO₆ octahedron, angles 77 to 103°]", "Ce": "6 O (4 at 2.35 and 2 at 2.36 Å) [CeO₆ octahedron, angles 81 to 99°]", "V": "6 O at 2.32 Å [VO₆ octahedron, angles 83 to 97°]", "O1": "3 Ce at 2.36 Å and 3 K at 2.77 Å", "O2": "1 V at 2.32 Å, 2 Ce at 2.35 Å and 3 K (2 at 2.80 and 1 at 2.82 Å)"}, "shortest_distances_of_other_pairs_Å": {"K–K": 3.52, "Ce–Ce": 3.52, "Ce–V": 3.52, "K–Ce": 3.7, "K–V": 3.7}, "lowest_mixture_of_other_formulas": [{"formula": "KCeO2", "space_group": "R-3m", "share_of_atoms": 0.55, "formation_energy_eV_per_atom": -2.978, "structure_is_by_analogy": true}, {"formula": "K3VO4", "space_group": "Pnma", "share_of_atoms": 0.3, "formation_energy_eV_per_atom": -2.316, "structure_is_by_analogy": true}, {"formula": "Ce2O3", "space_group": "Ia-3", "share_of_atoms": 0.125, "formation_energy_eV_per_atom": -3.795, "structure_is_from": "the Materials Project"}, {"formula": "V", "share_of_atoms": 0.025}], "energy_above_that_mixture_meV_per_atom": 86}, "structure": {"cell": {"a": 7.041, "c": 18.551}, "sites": [["K", "3a", 0, 0, 0], ["K", "9e", 0.5, 0, 0], ["Ce", "9d", 0.5, 0, 0.5], ["V", "3b", 0, 0, 0.5], ["O", "6c", 0, 0, 0.2318], ["O", "18h", 0.1646, 0.8354, 0.5625]], "relaxed_in": "r²SCAN+U (U = 1 eV on Ce and 1 eV on V)", "before_relaxation": {"source": "a calculated one from the Alexandria database", "space_group": "R-3m", "cell": {"a": 7.095, "c": 18.724}, "sites": [["K", "3a", 0, 0, 0], ["K", "9e", 0.5, 0, 0], ["Ce", "9d", 0.5, 0, 0.5], ["V", "3b", 0, 0, 0.5], ["O", "6c", 0, 0, 0.2309], ["O", "18h", 0.1662, 0.8338, 0.5621]]}}, "notes_on_the_results": {"notes": ["Another state ties with parallel spins, which are shown by convention.", "Through its 6 O, Ce shares edges with 4 Ce and 2 V. Through its 6 O, V shares edges with 6 Ce. That count leaves out K.", "The lowest calculated mixture of competing phases rests on the fitted energy of V, with which that metal's compounds are usually off by 0.1 eV for each of its atoms, and seldom by over 0.3. Alloys and other metal-rich compounds of V are left out in r²SCAN+U, and one of them might lower the mixture.", "The magnetic order is undecided, since the lowest states are too close to rank with confidence.", "Occupations of the f and d shells' natural orbitals, out of 1 for each spin, with U = 1 eV on Ce and 1 eV on V: Ce, majority 0.66, 0.07 × 2, 0.05, 0.02 × 2, 0.01 and minority 0.06, 0.04 × 2, 0.02 × 2, 0.01, 0.00; V, majority 0.97 × 3, 0.14 × 2 and minority 0.11 × 2, 0.04 × 2, 0.03.", "Any gap is under 0.05 eV. Its Fermi level lies less than 0.1 eV below a gap of about 1.4 eV, with 1 hole between them for every 16 atoms.", "The crystal comes out as a metal with its U, which suits insulators: a U favours moments, and an order of charges or orbitals that would open a gap can be missed."]}, "run_times": {"relaxation_and_ground_state": ["The learned potential PET-OMat, first guess at the structure, which DFT may not use (16 atoms): 11 s on 4 vCPUs (AMD EPYC).", "r²SCAN+U single point, 7 runs (16 atoms): from 30 s (25 k-points, spin-polarised, light settings) to 77 s (50 k-points, spin-polarised) on 4 vCPUs (Intel Xeon), summing to 5.7 min.", "r²SCAN+U single point, 15 runs (spin-polarised): from 22 s (16 atoms, 4×4×4 k-mesh, light settings) to 2.8 min (32 atoms, 32 k-points, light settings) on 16 vCPUs (Intel Xeon), summing to 21 min.", "r²SCAN+U search for the lowest filling of the orbitals, 2 runs (16 atoms, 2×2×2 k-mesh, spin-polarised, light settings): 29 to 34 s each on 4 vCPUs (Intel Xeon).", "r²SCAN+U relaxation (16 atoms, 162 k-points, spin-polarised, 5 steps): 2.2 min on 16 vCPUs (Intel Xeon).", "r²SCAN+U single point with band energies, 2 runs (16 atoms, 1,024 k-points, spin-polarised): 2.4 min (bands at 94 k-points) and 3.2 min (bands at 3 k-points) on 16 vCPUs (Intel Xeon).", "Together these used 8.1 vCPU-hours."]}}